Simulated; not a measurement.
{"formula": "LuPa2O6", "space_group": "Immm", "property": "optical response and colour of a metal", "method": {"name": "r²SCAN", "program": "dft", "known_error": "In our tests on 21 metals, its reflectance near 633 nm missed the measured one by 4 percentage points in the median, but by 19 to 28 in copper, TiN and AuAl₂, and in an earlier test by 38 in VN."}, "notes": ["The spectrum is that of independent particles, without local fields or spin–orbit coupling. The free electrons' damping isn't calculated, but taken as 0.1 eV. The transitions between bands are smeared by 0.1 eV, and their lifetimes, which would smooth peaks and dips, are left out.", "A reflectance is a flat surface's at normal incidence, and the colour is that of its mirror reflection in daylight. They and ε are means over polarisations. The film is free-standing and has that mean ε, and the sunlight is AM1.5G. The sphere is far smaller than the wavelength, and a value for a range is a mean over photon energy.", "These are the figures of the magnetic order that is given, and can change much with that order. The plasma energy and colour can be far off if the moments are false. Correlation, which makes the electrons of a narrow f band heavier, is left out, so the real plasma energies are probably lower. r²SCAN misplaces the f levels of Pa, so the transitions from or to them are unreliable.", "The lowest plasmon is taken as the first energy at which ε₁ rises through zero with an ε₂ under 2, or under 5 if that zero is sharp. The strongest peak of energy loss can lie far higher.", "The remaining notes are on the crystal's structure and ground state.", "Few compounds of Pa have been made, so a missing competing phase is likelier than usual.", "A partly filled 5f shell has several states in r²SCAN, and a calculation can end in one that is up to 0.1 eV per atom above the lowest, with another gap and another ranking of the magnetic orders.", "r²SCAN can give a metal moments that are too large, or that the real one lacks, and can choose the wrong order."], "caution": "The crystal's structure or ground state is in some doubt; see the notes after the results.", "values": {"unscreened_plasma_energy_of_free_electrons_eV": 1.35, "least_unscreened_plasma_energy_over_polarisations_eV": 0.91, "polarisation_of_plasmon_and_onset": "along a", "lowest_plasmon_eV": 1.31, "interband_onset_eV": null, "width_of_clear_window_above_plasmon_eV": 3.22, "reflectance_percent": {"450 nm": 15, "550 nm": 13, "633 nm": 12, "650 nm": 11}, "permittivity_at_633_nm": {"ε1": 4.2, "ε2": 0.2}, "interband_ε2": {"0.5 eV": 9.4, "0.75 eV": 5.5, "1 eV": 1.7, "1.25 eV": 0.96, "1.5 eV": 0.42, "2 eV": 0.19, "3 eV": 0.15, "5 eV": 5.4}, "colour_CIELAB": {"L*": 42, "a*": -1, "b*": -4, "C*": 4}, "sunlight_absorbed_by_an_opaque_piece_percent": 83, "daylight_through_a_10_nm_film_percent": 94, "width_of_hyperbolic_range_eV": 0.36, "absorption_of_a_small_sphere_in_water_um2_per_um3": {"400 to 700 nm": 0.74, "700 to 1350 nm": 6.9}, "mean_interband_ε2_from_800_to_2500_nm": 3.0}, "structure": {"cell": {"a": 3.829, "b": 5.369, "c": 11.34}, "sites": [["Lu", "2a", 0, 0, 0], ["Pa", "4i", 0, 0, 0.336], ["O", "4h", 0, 0.2481, 0.5], ["O", "8l", 0, 0.2508, 0.168]], "relaxed_in": "r²SCAN", "starting_structure": "a calculated one, made by putting other elements into a structure from the Materials Project or the Crystallography Open Database and relaxing it with the learned potential PET-OMat"}, "ground_state": {"method": "r²SCAN", "program": "dft", "energy_above_hull_meV_per_atom": 0, "magnetic_order": "ferromagnetic"}, "notes_on_the_results": {"notes": ["The free electrons' plasma energy is 1.35 eV (1.8 along a, 0.9 along b and 1.1 along c). The plasmon is given for light polarised along a, where the crystal conducts best. With the transitions between bands, the lowest plasmon lies at 1.31 eV, where that polarisation's ε₁ rises through zero and ε₂, with the free electrons' part, is 0.71. By axis, the lowest plasmons are: 1.31 eV along a, none under 8 eV (a zero at 0.30 eV is too damped) along b and none under 8 eV (a zero at 0.51 eV is too damped) along c.", "Up to 8 eV, the mean ε₂ of the transitions between bands has a local peak of 6.3 at 5.2 eV. For light polarised along a, the ε₂ of the transitions between bands is already over 1 at 0.3 eV, the lowest energy that is looked at, so no onset is given. But it falls under 1 higher up. Counting only energies below 5 eV, it stays there longest from 1.13 eV, and that stretch ends at 4.54 eV. It stays under 1 from the plasmon up to 4.54 eV, which is a clear window of 3.22 eV.", "At 633 nm, depending on the polarisation, it reflects 8% along a, 13% along b and 14% along c, a contrast of 6 points.", "Between 0.5 and 5 eV, a small sphere of it in water absorbs with its most prominent peak at 1.07 eV, where its cross-section for each volume is 26 μm² per μm³ and ε is −3.2 + 1.6i for the polarisation that absorbs most. The sphere's plasmon needs ε₁ near −3.5 and a small ε₂.", "From 0.85 eV to 1.21 eV the crystal is hyperbolic: ε₁ is negative for one polarisation and positive for another, and in both larger in size than ε₂. The loss matters least at 1.04 eV, where ε is −3.8 + 1.8i along a, 3.4 + 1.2i along b and 3.2 + 2.0i along c. Its lower end is set by the negative ε₁, and just beyond it ε is −8.1 + 8.4i along a. Its upper end is set by the negative ε₁, and just beyond it ε is −0.88 + 0.89i along a.", "The remaining notes are on the crystal's structure and ground state.", "The ground state's moments on protactinium are the spins alone, without the orbital moments that spin–orbit coupling brings. The real moments on protactinium, and their order, may be quite different, or they may vanish.", "r²SCAN puts the filled 5f levels of protactinium too high and the empty ones too low, which can close a gap, and then makes its magnetic order unreliable. Such salts are usually insulators, so the real crystal may well have a gap.", "Spin–orbit coupling takes the ground state's density of states at the Fermi level from 0.33 to 0.60 per eV per atom. So large a change may come from a sharp peak, and is then unreliable."]}, "run_times": {"this_property": ["r²SCAN single point with independent-particle optics (9 atoms, 960 k-points, 67 empty bands, k·p interpolation between the k-points, spin-polarised): 19 min on 16 vCPUs (Intel Xeon)."]}}